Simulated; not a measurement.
{"formula": "BaSrIn4", "space_group": "P-6m2", "property": "orbital make-up of the electronic states", "method": {"name": "r²SCAN, with Löwdin's projections of the states", "program": "our DFT code", "known_error": "In our tests on 61 crystals, our DFT code and VASP agreed within 0.05 eV on a centre and 1 point on a share nine times in ten, but another choice of orbitals often changes a share by 10 to 60% of itself, and typically moves a centre by 0.1 eV, or by 0.3 for an early metal's d and 0.7 for a metal's p."}, "notes": ["Our DFT code projects the states on free atoms' orbitals, made orthogonal by Löwdin's method, and our own script averages over energy, so counts and shares are approximate.", "A shell's centre is the mean energy of the middle 80% of its filled states, over all its element's atoms, and its marks are the means around their 10% and 90% points. Its count includes its share of the bonds, so a formally empty shell has one too.", "Energies are from the Fermi level, and states are counted down to −17 eV. A shell may have gaps between its marks, so its centre is a mean and needn't be a level. Weight in a distant band can pull a mark far out, and the centre too.", "Densities of states are of both spins, and are converged to about 5%, except beside narrow peaks and in dips. Those at the Fermi level are averaged over about 0.1 eV, so beside a steep edge they take in its tail.", "The rest of the states lies in shells that aren't named, such as most elements' outer s, or in no orbital, as between the atoms. Most metals' empty p shells aren't projected on, so their neighbours' counts and shares take in part of that weight.", "The empty d shells of Ba and Sr are projected on for the shares, and not for the counts.", "The d shells of Ba and Sr are wide enough to take in part of the neighbours' states, so their weight at the Fermi level can be too high.", "These states are calculated without spin–orbit coupling, which would split Ba 5p and In 5p."], "values": {"filled_shells": {"Ba 5p": {"electrons_per_atom": 5.9, "centre_eV": -14.08, "lower_mark_eV": -14.4, "upper_mark_eV": -13.5}, "In 5s": {"electrons_per_atom": 1.2, "centre_eV": -5.83, "lower_mark_eV": -7.6, "upper_mark_eV": -3.2}, "In 5p": {"electrons_per_atom": 2.5, "centre_eV": -2.33, "lower_mark_eV": -6.3, "upper_mark_eV": -0.9}}, "states_at_the_fermi_level_per_eV_per_atom": 0.067, "mean_states_per_eV_per_atom_in_ranges_from_the_fermi_level": {"−1.5 to 0 eV": 0.48, "−0.3 to 0 eV": 0.053, "0 to 0.3 eV": 0.17, "0 to 1.5 eV": 0.55}, "shares_at_the_fermi_level_percent": {"In 5p": 44, "Ba 5d": 17, "Sr 4d": 17, "In 5s": 14, "the rest": 8}, "states_at_the_fermi_level_per_eV_per_atom_of_its_element": {"Ba 5d": 0.068, "Sr 4d": 0.067, "In 5s": 0.014, "In 5p": 0.044}}, "structure": {"cell": {"a": 5.115, "c": 8.347}, "sites": [["Ba", "1a", 0, 0, 0], ["Sr", "1b", 0, 0, 0.5], ["In", "2h", "1/3", "2/3", 0.2146], ["In", "2i", "2/3", "1/3", 0.3047]], "relaxed_in": "r²SCAN", "starting_structure": "a calculated one from the Open Quantum Materials Database"}, "ground_state": {"method": "r²SCAN", "program": "our DFT code", "energy_above_hull_meV_per_atom": 9, "magnetic_order": "none"}, "notes_on_the_results": {"notes": ["Within 1.5 eV of the Fermi level the density of states, per eV and atom and averaged over about 0.1 eV, is highest (1.25) at −1.40 eV. It stays above half of that from −1.93 to −0.93 eV, which reaches beyond those 1.5 eV. Within 1.5 eV of the Fermi level it is lowest (0.043) at −0.05 eV."]}, "run_times": {"this_property": ["Our DFT code, r²SCAN single point with density of states, 2 runs (6 atoms, 320 k-points, 1,800-point k-mesh for the density of states): 51 s each on 4 vCPUs (AMD EPYC).", "Of these, the runs added for the analysis of the shells (methods run: r²SCAN) used 3.4 vCPU-minutes.", "Of these, the runs added for the analysis of the Fermi level (methods run: r²SCAN) used 3.4 vCPU-minutes.", "A calculation may also rest on runs that weren't added for it."]}}